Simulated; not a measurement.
{"formula": "Ag8SnSe6", "space_group": "Pmn2_1", "property": "an insulator's optical gap, which is its quasiparticle gap less the exciton's binding", "method": {"name": "G₀W₀ with the Wannier–Mott model, starting from the crystal as relaxed in r²SCAN", "program": "dft", "as_run": ["Optical gap by G₀W₀, with the Wannier–Mott model in place of the Bethe–Salpeter equation, in the DFT code, from r²SCAN's states on its structure from r²SCAN. Spin–orbit coupling, phonons and the ions' screening are left out."], "by_quantity": ["optical gap: G₀W₀ and the Wannier–Mott model, for the lowest exciton, which may be dark or indirect; with the binding by the Wannier–Mott model"], "in_general": "The lowest singlet exciton's binding energy is taken off G₀W₀'s gap from r²SCAN. Spin–orbit coupling, phonons and the ions' screening are left out. The result missed 45 measured optical gaps above 3 eV by 0.4 eV on average, against HSE06's 0.8. It averaged 0.3 eV too low above 5 eV. Those tests extrapolated the basis, where this calculation takes the DFT code's correction for it, and their errors needn't hold where compact d or f levels form a band edge. The DFT code calculates the quasiparticle levels and solves the equation. Our own scripts extrapolate both in k-points, apply the DFT code's correction for the incomplete basis, subtract the binding from the gap, and use the Wannier–Mott formula for an exciton that is too wide.", "caveats": ["No parameter was fitted to measurement, but r²SCAN is G₀W₀'s usual start here because it came nearest to measured gaps in tests, which may have included this crystal."]}, "notes": ["Optical gap by G₀W₀, with the Wannier–Mott model in place of the Bethe–Salpeter equation, in the DFT code, from r²SCAN's states on its structure from r²SCAN. Spin–orbit coupling, phonons and the ions' screening are left out."], "caution": "Some of these results are doubtful; see the notes after them.", "values": {"optical_gap_by_G₀W₀_and_the_Wannier–Mott_model_in_eV": "0.89 (with the binding by the Wannier–Mott model)", "energy_of_the_lowest_direct_exciton_by_G₀W₀_and_the_Wannier–Mott_model_in_eV": 0.89, "excess_of_the_least_direct_gap_over_the_band_gap_by_G₀W₀_before_the_exciton_in_eV": 0, "binding_energy_of_the_exciton_that_the_optical_gap_counts_in_eV": "0.01 (by the Wannier–Mott model)", "band_gap_by_G₀W₀_before_the_exciton_in_eV": 0.9, "is_found_to_have_a_dark_or_weak_lowest_exciton_with_no_bright_line_within_0.4_eV_(counted_as_no_if_its_brightness_isn't_calculated)": false}, "structure": {"cell": {"a": 8.057, "b": 7.843, "c": 11.028}, "sites": [["Ag", "2a", 0, 0.1224, 0], ["Ag", "2a", 0, 0.2096, 0.4288], ["Ag", "4b", 0.2181, 0.6663, 0.0978], ["Ag", "4b", 0.212, 0.612, 0.8244], ["Ag", "4b", 0.1921, 0.0338, 0.2226], ["Sn", "2a", 0, 0.7486, 0.475], ["Se", "2a", 0, 0.3128, 0.2031], ["Se", "2a", 0, 0.5007, 0.6225], ["Se", "2a", 0, 0.7915, 0.9561], ["Se", "2a", 0, 1.0051, 0.613], ["Se", "4b", 0.2405, 0.2538, 0.8479]], "relaxed_in": "r²SCAN", "starting_structure": "a measured one from the Crystallography Open Database"}, "notes_on_the_results": {"notes": ["Band gap by G₀W₀: 0.90 eV, direct, at Γ.", "The bands' curvature at r²SCAN's least direct gap suggests an exciton with a radius of 79 Å, too wide for the equation's k-meshes, so the equation wasn't tried. The Wannier–Mott model stands in, with r²SCAN's masses and an electronic permittivity of 10.02 by perturbation theory. It gives a binding energy of 0.01 eV. The exciton's brightness isn't calculated.", "Optical gap: 0.89 eV, with a numerical error of about 0.26 eV. That error's share from the basis isn't measured for this crystal, but is taken as 40% of G₀W₀'s correction for it, and at least 0.25 eV.", "The compact d levels of Ag converge very slowly with the basis in GW, so where they form a band edge, the gap rests on the DFT code's correction for that basis, and may be off by a few tenths of an eV. Spin–orbit coupling narrows r²SCAN's gap by 0.03 eV, which isn't included."], "on_the_method": {"caveats": ["The bands' curvature at r²SCAN's least direct gap suggests an exciton with a radius of 79 Å, too wide for the equation's k-meshes, so the equation wasn't tried. The Wannier–Mott model stands in, with r²SCAN's masses and an electronic permittivity of 10.02 by perturbation theory. It gives a binding energy of 0.01 eV.", "The compact d levels of Ag converge very slowly with the basis in GW, so where they form a band edge, the gap rests on the DFT code's correction for that basis, and may be off by a few tenths of an eV."], "uncertainty_of_the_calculation": {"optical gap": "0.26 eV"}}}, "run_times": {"this_calculation": ["G₀W₀@r²SCAN quasiparticle energies with their ground state (30 atoms, 4 k-points, 1,844 bands, 100 eV screening cutoff): 82 s on 16 vCPUs (AMD EPYC).", "G₀W₀@r²SCAN quasiparticle energies with their ground state, 2 runs (30 atoms, 1,844 bands, 100 eV screening cutoff): 66 s (8 k-points) and 2.6 min (16 k-points) on 60 vCPUs (AMD EPYC).", "r²SCAN single point with band energies, 4 runs (30 atoms): from 22 s (36 k-points, bands at 1 k-point) to 2.1 min (72 k-points, bands at 53 k-points) on 16 vCPUs, summing to 3.3 min.", "G₀W₀@r²SCAN quasiparticle energies without the basis correction, with their ground state (30 atoms, 16 k-points, 1,844 bands, 100 eV screening cutoff): 4.6 min on 16 vCPUs (Intel Xeon).", "G₀W₀@r²SCAN quasiparticle energies with the basis correction, with their ground state (30 atoms, 16 k-points, 1,182 bands, 100 eV screening cutoff): 5.0 min on 16 vCPUs (Intel Xeon).", "r²SCAN DFPT permittivity and Born charges with their ground state (30 atoms, 120 k-points, 1,960-point k-mesh for the field's response in a reduced basis): 98 min on 32 vCPUs (Intel Xeon).", "r²SCAN+SOC single point with band energies (30 atoms, 24 k-points, with a search for the band edges over many further k-points): 2.5 min on 16 vCPUs (AMD EPYC).", "Together these used 61 vCPU-hours."]}}